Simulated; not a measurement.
{"film": "amorphous In–Zn oxide (In:Zn = 5:1)", "defect": "one added H", "method": "Plane-wave PAW DFT in VASP 6.6.1, with the potentials In_d, Ga_d_GW, Zn, O and H, at 450 eV, in a periodic amorphous cell of about 72 metal atoms, made self-consistent at the one k-point (¼, ¼, ¼). Each run begins with a rough one in PBEsol, which in a charged cell gives a BRMIX warning, as it starts from neutral atoms. Every run is a single point at a structure that r²SCAN relaxed in our DFT code, in a cell that a learned potential had quenched. A defect's structure is a minimum from a search about one site. It needn't be the lowest there, nor its charge the stable one. The cell has one defect for about 100 O, and a uniform background cancels any charge. Its O are matched to the perfect film's by the least movement, which also names any vacant site, and a distance from the defect is from the nearest of that site and its H. r²SCAN and LAK are meta-GGAs, and HSE06 is a screened hybrid. A quadrupole coupling, as NMR sees it, is C_Q = eQV_zz/h, where V_zz is the largest principal value in size of the electric field gradient at the nucleus, with the atoms at rest and no spin. η is that tensor's asymmetry, from 0 to 1, and near 1 the sign of C_Q means little. Q is 2.85783 for ²H, −25.58 for ¹⁷O, 772 for ¹¹⁵In, 107 for ⁷¹Ga and 122 for ⁶⁷Zn, in mb (Pyykkö, Mol. Phys. 116, 1328, 2018), the last good to 8%. The cores are frozen, so their polarisation is left out. The atoms described are any H, any hydroxyl's O, the nearest metal to any H on metal and, where electrons are trapped, the nearby metal or pair of metals whose spheres gain most s electrons in r²SCAN. Beside an H, those must also match the metals that hold the electrons in our DFT code. If that leaves no O or no metal, the most changed one is added, which is that within 4 Å whose 1s level the defect moves most, up or down. In, Ga and Zn count as bonded to O within 2.65, 2.35 and 2.5 Å, and to H within 2.45, 2.2 and 2.25, and H to O within 1.3.", "film's_making": "The film is modelled by 7 cubic, periodic and stoichiometric cells of 174 atoms, with no surface and no hydrogen of their own. A learned potential cooled each from a melt, at 30 K/ps from 1,900 to 700 K, at no pressure. Most compositions were cooled more slowly, but those like this one then tend to crystallise. 1 more of this film's cells was dropped for beginning to crystallise. r²SCAN relaxed the cells to zero pressure, though a cube keeps a shear stress of about 1 GPa, and aged them: it put a vacancy (neutral, and +2) or a proton at each O, or a hydride beside each metal atom, relaxed, undid that and relaxed again, and kept any form that was over 0.04 eV lower with no O–O or metal–metal bond. A wider search can still find lower ones. A sputtered or ALD film isn't made so, and its structure may differ.", "known_errors": "Against PySCF's r²SCAN with all electrons in 11 small molecules, the gradients at In, Ga and Zn were on average 10 to 12% too small with the usual potentials, and 2 to 4% with semicore ones, which free the next s and p shells. With either they were about 4% too small at O, and 3% too large at H. In four cells of amorphous InGaZnO₄, semicore potentials raised In's by 10%, Ga's by 9% and Zn's by 4%. No value here is corrected for that. In five defects' cells with the usual potentials, a cutoff of 600 eV or four k-points moved an element's in r²SCAN by under 1% on average. No larger cell was tried, and no second code has repeated a film.", "lab_check": "Against seven measured couplings of Zn, Ga and O in crystalline oxides and hydroxides, r²SCAN's median miss was 20%, which misses our bar of 15%, LAK's 20% and HSE06's 18%. r²SCAN's were 20 to 26% too small at three Ga, 43% at the one Zn, and up to 17% too large at three O. With semicore potentials, which we tried afterwards, its median miss was 18%. We found none at In or H, or in a film.", "series": "Quadrupole couplings: added H atoms in amorphous In–Zn oxide (In:Zn = 5:1)", "cell": {"name": "cell 4, site 150", "atoms_with_no_defect": "In60 Zn12 O102", "side_Å": 13.25, "film's_density_g/cm³": 6.63}, "charge": "−1", "hydrogen_is": "H on metal", "atoms_within_4_Å_of_the_defect_or_described_below,_by_their_numbers_in_this_cell,_xyz_in_Å": "H 174: 0.00 0.00 0.00; In 1: -0.12 -1.03 -1.55; In 23: 1.22 1.15 1.15; O 130: 1.96 -0.95 1.04; O 167: -1.61 0.47 -2.01; O 171: -2.55 0.59 0.66; O 105: 0.10 2.74 0.23; O 150: 1.63 -0.20 -2.28; In 8: -1.74 2.12 -0.63; O 101: -0.14 0.69 2.79; Zn 66: -1.87 -0.26 2.30; O 149: -1.73 -2.25 -1.16; In 57: 0.75 -2.31 2.12; In 42: 3.16 -0.40 -0.84; O 152: -1.36 -2.09 2.16; O 129: 2.95 1.55 -0.02; In 32: -3.20 -0.75 -0.88; O 119: 0.60 -3.00 -2.10; Zn 65: 0.94 3.46 -1.45; O 140: 2.53 1.29 2.80", "about_this_form": ["This form came from a search for H on metal, which usually isn't the lowest at this charge: in r²SCAN a hydroxyl beside a metal–metal bond is often lower.", "The film doesn't go back once this defect is undone, so its changes include a lasting rearrangement."], "nuclei": [{"nucleus": "²H of atom 174", "is": "an H on metal", "neighbours_(and_how_many_O_each_metal_has)": "In at 1.87 Å (4 O), In at 2.04 Å (5 O); nearest O at 2.41 and 2.62 Å", "C_Q_MHz": {"r²SCAN": 0.056, "LAK": 0.058, "HSE06": 0.058}, "η": {"r²SCAN": 0.09, "LAK": 0.1, "HSE06": 0.08}}, {"nucleus": "¹⁷O of atom 130", "is": "the most changed O within 4 Å", "neighbours_(and_how_many_O_each_metal_has)": "In at 2.11 Å (5 O), In at 2.23 Å (5 O), In at 2.30 Å (6 O), In at 2.31 Å (6 O)", "from_the_defect_Å": 2.41, "in_the_perfect_film": "In at 2.19 Å (5 O), In at 2.22 Å (5 O), In at 2.23 Å (5 O), In at 2.44 Å (6 O)", "moved_from_there_Å": 1.03, "in_the_perfect_film_in_r²SCAN": {"C_Q_MHz": 2.56, "η": 0.7}, "C_Q_MHz": {"r²SCAN": -4.23, "LAK": -4.06, "HSE06": -4.42}, "η": {"r²SCAN": 0.42, "LAK": 0.44, "HSE06": 0.41}}, {"nucleus": "¹¹⁵In of atom 1", "is": "the nearest metal to an H on metal", "neighbours": "O at 2.06, 2.06, 2.17 and 2.17 Å; H at 1.87 Å; nearest metal Zn at 3.07 Å", "from_the_defect_Å": 1.87, "in_the_perfect_film": "O at 2.04, 2.05, 2.15, 2.17 and 2.23 Å; nearest metal Zn at 3.03 Å", "moved_from_there_Å": 0.17, "in_the_perfect_film_in_r²SCAN": {"C_Q_MHz": -327, "η": 0.96}, "C_Q_MHz": {"r²SCAN": 341, "LAK": 337, "HSE06": 358}, "η": {"r²SCAN": 0.48, "LAK": 0.48, "HSE06": 0.5}}], "other_atoms_within_4_Å": {"columns": "the atom (and its neighbours), its distance from the defect in Å, C_Q in MHz in the perfect film in r²SCAN, the same here in r²SCAN, LAK and HSE06, and η here in r²SCAN", "rows": ["In 23 (5 O and 1 H, was 5 O) 2.04 231 159 156 167 0.18", "O 167 (In4) 2.62 1.89 2.64 2.53 2.79 0.49", "O 171 (In2Zn2) 2.70 -1.43 -1.64 -1.59 -1.70 0.75", "O 105 (In3Zn) 2.75 2.56 2.32 2.19 2.49 0.63", "O 150 (In3) 2.81 4.95 5.47 5.06 5.73 0.26", "In 8 (5 O) 2.81 -192 -133 -131 -141 0.89", "O 101 (In3Zn) 2.87 1.19 -1.36 -1.40 -1.39 0.49", "Zn 66 (4 O) 2.98 -23.5 -21.0 -21.1 -22.1 0.69", "O 149 (In3Zn) 3.07 4.34 3.95 3.59 4.24 0.13", "In 57 (5 O) 3.22 -204 -269 -268 -285 0.55", "In 42 (6 O) 3.29 190 -134 -131 -142 0.86", "O 152 (In2Zn) 3.30 6.38 6.37 5.88 6.63 0.58", "O 129 (In3) 3.33 5.36 4.91 4.56 5.21 0.72", "In 32 (6 O) 3.40 216 198 197 -209 1.00", "O 119 (In3Zn) 3.71 2.20 1.98 1.83 2.15 0.72", "Zn 65 (4 O) 3.87 -25.8 -25.3 -25.6 -26.4 0.89", "O 140 (In4) 3.99 3.59 -2.47 2.27 -2.65 0.95"]}, "run_times": ["r²SCAN ground state, with core levels and field gradients, in VASP, 2 runs (174 to 175 atoms): 477 to 573 s each on 16 vCPUs (Intel Xeon).", "LAK ground state, with core levels and field gradients, in VASP (175 atoms): 757 s on 16 vCPUs (AMD EPYC).", "HSE06 ground state, with core levels and field gradients, in VASP (175 atoms): 2,651 s on 16 vCPUs (Intel Xeon)."]}